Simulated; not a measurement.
{"film": "CoSi2", "face": "CoSi₂(110)", "precursor": "Co(acac)3", "co_reactants": ["Si2Cl6", "H2"], "abbreviations": {"Hacac": "acetylacetone (enol), C5H8O2", "acac": "acetylacetonate, C5H7O2"}, "about": "A calculated cycle of thermal atomic layer deposition (ALD), in growth on one face of the film itself, so it says nothing of nucleation on another material. Its values are calculated, and use a measurement only where they say so. The precursor and the process may never have been tried, and volatility wasn't calculated. * marks an adsorbed species, (g) a gas and (s) a solid. Formulas show which atoms are joined, and no multiple bonds.", "caveat": "In rev-vdW-DF2's tests of this slab with Cl, CO and an adatom, a finer k-mesh than the energies' moved an energy of adsorption by up to 0.03 eV (1.8%), a wider cell (where the site was the same) by 0.02 eV (1.3%), and more held layers by 0.03 eV (1.8%), where the percentages are of those energies' mean size.", "series": ["Thermal ALD on CoSi₂(110) with Si2Cl6 and then H2, in which the metal's precursor changes", "Thermal ALD on CoSi₂(110) from Co(acac)3, in which the co-reactant changes", "Thermal ALD from Co(acac)3 and Si2Cl6 and then H2, in which the film or its face changes"], "conditions": "Co(acac)3 at 10 Pa for 2 s, then Si2Cl6 at 100 Pa for 10 s, then H2 at 100 Pa for 10 s, each followed by 5 s in vacuum.", "method": {"slab": "The slab was cut from the crystal at rev-vdW-DF2's lattice (a = 5.349 Å), and is 7.6 Å thick, with its lowest 60% of atoms held and Co and Si outermost. In rev-vdW-DF2 its surface energy is 16% above that of the lowest face that was tried, (111), at chemical potentials midway between those of the film's equilibria with its two neighbouring solids.", "dft": "Plane-wave PAW DFT in our DFT code. Each adsorbed fragment and each step was calculated alone on a slab about 11 to 14 Å wide. Learned potentials proposed poses and paths, and rev-vdW-DF2 gave the structures and the adsorbates' harmonic vibrations. r²SCAN+rVV10, optB88-vdW and RPBE are single points on those. optB88-vdW is close kin to rev-vdW-DF2, so their agreement shows little. RPBE has no dispersion, and can leave a molecule unbound on those structures, which acts as a false barrier to its landing, so its kinetics means little for bulky precursors.", "network": "The steps were listed by rule: the loss of each ligand, the scissions of small fragments, chosen transfers of H and of ligands, and the ways to volatile products. A step outside that list may be faster. A metal complex or silane that any of our cycles doses is taken only in the pose in which it lands, even where a step makes it on the face. Some have a form that is lower by 0.2 to about 2 eV, so such a step can be far too slow. A larger ligand breaks down only by the one or two routes that a rough search with the learned potential PET-MAD found easiest, and takes H in one order. That choice matters: for one Ru precursor, adding other cycles' carbon fragments cut the growth 7 to 600 times, and the precursor's own deposition thousands of times.", "rates": "Harmonic transition-state theory, on the adsorbates' own modes less a saddle's lowest, with those under 50 cm⁻¹ raised to that, and ideal gases with their full entropy. There's no tunnelling, and equivalent paths count once. Diffusion and a molecule's landing in its adsorbed state are assumed to have no barrier. An atom joins or leaves a solid, with no barrier, as a bare adatom. On a flat face a lone one usually lies well above the solid, so the last ligand may leave more easily at a real step or island. A metal atom can also do so with one of the face's O, as at a kink, and in a further run with one halogen. Either can give etching, which may or may not be real. Where DFT's layers of a compound film's own elements, or of Al or Zn, gather into islands, atoms also pass straight between those and the solids, which can speed etching as well as growth, though a step's values are a lone adatom's. Other atoms first have to leave theirs.", "simulation": "Our own mean-field rate equations, with 15 sites a nm² and nothing fitted to measurements, ran from the clean face for up to 100 cycles. Residues can go on building up for thousands, so even a growth that isn't marked as still changing may later fall, or stop. By-products never return, one with a metal, Si or B but no C or H leaves no faster than its vapour pressure in that functional allows (where it isn't also a reactant, and the calculated solids and 100 Pa of O2 can make it up; RPBE's is often many powers of ten above the others', and can give false etching), and the face keeps its structure. In a cycle, residues stay on top and block the face, and a solid that their chemical potentials favour is only noted. The precursor was also run by itself, on the steps that all its cycles on this face share, and once more with its metal's carbides, nitrides, oxides and phosphides free to grow and one atomic layer of the film within reach. Any carbon of its own can also become graphite, with no barrier, in a third such run, and in no other. In those three its own O, and its N except on a nitride, are crowded as its other fragments are. No other solid has a surface of its own, so the model can miss the growth of an oxide that ends a real window. The cycles ended sooner only where they repeated exactly, or were very slow to integrate. Any others are marked as still changing if their deposit varied by over 5% plus 0.005 atoms a nm² in the last 30, unless they swing. A swing's mean can depend on the time steps. The metal and each calculated compound of the film's two elements can grow, with no barrier to nucleation or to mixing, though a bare metal atom reaches a compound only through its pure solid, and one atomic layer of the earlier film can react in each cycle, or in the whole of a reactant's run by itself. Many windows rest on that depth. Si or B that nothing takes up stays adsorbed, so its dose limits itself by assumption. Bare foreign adatoms that are under 1e-20 a site name no solid, unless the face also holds islands of them, or bare carbon chains.", "crowding": "A fragment's binding weakens as in DFT's layers of it, or of one with the same two or more atoms other than H, and steeply beyond the densest, which a small cell can make too sharp for a large ligand. Any other, and NH3, is raised by the layer's spreading pressure times its van der Waals footprint, and if it's volatile by at most its binding. Any attraction in DFT's layers is left out, unless single atoms gather into islands. A gas with a calculated vapour pressure counts as volatile above 1e-4 Pa, a sharp switch that can itself start or stop the growth. Only this cycle's own layers lend their curves, so another cycle on this face may crowd the same fragment differently. A molecule that may lie on top of the layer takes almost no room, so one that evaporates slowly can pile up past a layer. A metal complex's saddle is raised as its reactants are, and any other by the mean of its two sides. There are no hydrogen bonds between unlike species, so NH3 and H2O are hindered too much. In 5678 of our rev-vdW-DF2 calculations of a fragment or a saddle in a layer of another, made after this rule was chosen, the mean rise was 0.52 eV, and 0.80 eV by this rule, whose mean error was 0.50 eV (77% of the rises' mean size). 40% of those layers were of O, CO, Cl or F, and 75% on pure metals. A full layer can jam, since a step's products need their whole size in it, which can give a false lack of growth. Growth can be very sensitive to those sizes: making one residue 7% smaller cut one cycle's a hundredfold, and giving fragments that differ only in H their own sizes, in place of one, moved some onsets by over 200 K, in several functionals alike. The model also assumes that H crowds only H, that bare metal atoms crowd only each other, that a co-reactant's own O, N, halogen, Si, B, Al or Zn species crowd only each other (but for O beside a halide or oxide precursor), and that all the rest crowd each other. In DFT's layers those groups do crowd each other. The assumption stands in for a real layer's defects and for reactions on top of it, so the groups' amounts can add up to more than a real face holds. One further run has a single group. Where a layer was calculated in two cells, and its lone fragment binds more strongly in the wider one than in the narrower, that gain is left out, as is any smaller repulsion."}, "checks_against_measurements": ["This model missed our pass mark against published processes (70% of each outcome right, and temperatures within 50 K, better than guessing their median and 75% in order). So did an earlier version, whose cases guided its changes. It ran at its own doses, on flat faces, and is fitted to no case, but wasn't built blind to any. Growth counted, self-limited or not, at any temperature that the paper tried, unless one foreign solid stayed favoured. The figures are rev-vdW-DF2's. Its new cases are too few for a pass. Of 6 processes that grew the metal, it grew it in 3, but all of those are just old cases with one more dose. In 6 that grew an oxide or a nitride, it grew no metal, but nothing else either. For 7 precursors, its temperatures of decomposition were a mean 219 K from the published ones (42% of the absolute temperature; +162 K with its sign), or 120 K (23%; +40 K) if their carbon can become graphite, against 85 K for guessing their median. Many of the published ones are only upper bounds, and one is disputed. On the old cases, which are no test of the changes, it grew the metal in 19 of the 24 that did (RPBE in 4, and rev-vdW-DF2 in 2 if every adsorbate crowds every other), and wrongly in 3 of the 11 that didn't. It was off by 78 K (16%; +58 K) in 18 lowest reported temperatures of growth, against 47 K for guessing, and by 267 K (50%; +255 K) in 8 of decomposition, or 126 K (24%; +37 K) with graphite, against 86 K. Temperatures outside 50 to 650 °C count as those ends, and without graphite 9 of the 15 precursors didn't decompose below 650 °C. Most of the processes that grew the metal burn the ligands of Ru, Rh or Ir, and none confirms the model's growth from a chloride, or of a silicide or an aluminide.", "The model also missed our pass mark on published processes for Co, Cu, Ni, Pt, W and four nitrides, with no silicide or aluminide among them. They were listed beforehand, but the model was then changed after runs on closely related cycles, and a few weren't calculated. In rev-vdW-DF2 it grew the metal in 13 of 15 that did (7 if every adsorbate crowds every other, and 4 in RPBE), though two of those were only a Cu precursor's own decomposition. The count stayed at 13 until more of nitrogen's steps were added, which made it 14, but that came after these results had been seen, so the gain is no test. It grew the metal in just 2 of 12 more that had been set aside as poorer tests. It grew a conducting nitride in 2 of 10 that did, and only from 450 °C. Of 28 that gave an oxide, another nitride or nothing, it wrongly grew the conductor in 11 (4 with that crowding), and nothing in 14. With O₂ or O₃ as the only co-reactant, all 12 processes of Co, Cu, Ni and W really gave oxides, but it gave the metal in 7. It was off by a mean 122 K (23% of the absolute temperature; +89 K with its sign) in 11 lowest reported temperatures of growth, most of all on the nitrides, against 79 K for guessing their median. In 11 temperatures of decomposition, many only bounds and none on Cu or Ni, it was off by 264 K (51%; +264 K), or 135 K (26%; +84 K) with graphite, against 66 K. Those figures count as 650 °C the 2 that didn't grow below that, and the 7 that didn't decompose (1 with graphite).", "Against the tabulated enthalpies of 26 whole reactions of 12 precursors (halides, carbonyls and RuO₄), for each molecule of precursor, the mean absolute error was 1.57 eV (47% of the mean size) in rev-vdW-DF2, 1.59 (47%) in r²SCAN+rVV10, 1.94 (57%) in optB88-vdW and 1.76 (52%) in RPBE. Every one was too far uphill in every method, so the methods' spread doesn't show this error. VASP repeated three of them in all but RPBE, and was a further 0.05 to 0.36 eV uphill (2% to 13% of the error). In rev-vdW-DF2, 93 differences between them of over 0.3 eV (5.1 on average) were 15% off, and 95% had the right sign. So rev-vdW-DF2 missed our pass mark (0.5 eV and 15%). For 3 that burn two precursors' ligands, the mean absolute error was 5.53 eV (8.9% of the mean size) in rev-vdW-DF2, 4.46 (7.1%) in r²SCAN+rVV10, 5.67 (9.1%) in optB88-vdW and 4.88 (7.8%) in RPBE. So rev-vdW-DF2 missed our pass mark (the same).", "Against 15 barriers of small molecules on Ru, Rh, Ir and NiAl, derived from measurements (three are those of functionals that match molecular beams, one of them RPBE), the mean absolute error was 0.41 eV (46% of the mean size) in rev-vdW-DF2, 0.50 (55%) in r²SCAN+rVV10, 0.35 (39%) in optB88-vdW and 0.16 (18%) in RPBE. On average rev-vdW-DF2 put the 7 from the gas 0.56 eV (77%) too low, the 5 splittings on the surface 0.29 eV (31%) too low and the 3 recombinations 0.28 eV (22%) too high. In rev-vdW-DF2, 29 differences between them of over 0.2 eV (0.87 on average) were 58% off, and 86% had the right sign. So rev-vdW-DF2 missed our pass mark (0.2 eV and 25%, with differences under 50% off and 85% right in sign). RPBE met it. Trends between faces are barely tested. No measured case had a halogen, a precursor or a large ligand, or was on Mo or a silicide.", "Against 9 binding energies of H, O and small molecules on Ru, Rh and Ir, derived from measurements, the mean absolute error was 0.33 eV (29% of the mean size) in rev-vdW-DF2, 0.49 (43%) in r²SCAN+rVV10, 0.33 (29%) in optB88-vdW and 0.29 (25%) in RPBE. In rev-vdW-DF2, all of them were too strong. RPBE's error is mostly that of NH₃ and two alkanes, which it binds too weakly or not at all. In rev-vdW-DF2, 7 differences between them of over 0.2 eV (0.61 on average) were 25% off, and 100% had the right sign. So rev-vdW-DF2 missed our pass mark (0.2 eV and 25%, with differences under 50% off and 85% right in sign). Trends between faces are barely tested. No measured case had a halogen, a precursor or a large ligand, or was on Mo or a compound."], "this_network": {"fragments": 103, "steps": {"with a saddle": 138, "with no saddle on their lowest proposed path": 1, "with an estimated top": 4, "dropped, since a fragment of theirs falls apart by itself": 2}, "layers": 17}, "how_steps_are_given": "Each functional's list is the reaction energy and the barrier (electronic, in eV), and log10 of the rate constant per second at 200, 300 and 400 °C. All are for the bare face, and count from reactants that lie apart, so crowding changes them. A rate is the constant times each reactant's coverage, and a landing's is for one site at its dose's pressure. The bonds and the prefactor are rev-vdW-DF2's, and the prefactor goes with the electronic barrier at 300 °C. The lists of fastest steps rank only scissions, chosen transfers and desorption, and not additions or most other reverse steps, which may be faster.", "cycle": {"simulation": "rev-vdW-DF2's at 600 °C", "outcome": "self-limited growth, off the film's composition; a dose converts or removes nearly all of the main solid within reach, so the amounts may depend on that assumed depth", "its last cycle's balance for each Co atom, to two figures, without traces but with side reactions, which an endless supply of gas can make huge": "Co(acac)3(g) + 16 Si2Cl6(g) + 11 H2(g) → 0.49 Co2Si(s) + 0.19 CH3CCH(g) + 30 SiCl2(g) + 0.56 C2H4(g) + 3.7 C2H2(g) + 5.8 CO(g) + 32 HCl(g) + 0.19 H2O(g)", "route": "One closed route along that cycle's net flows, for one unit of Co2Si. Others run beside it, so its net reaction needn't be the balance. On balance this route takes up no H2.", "net": {"reaction": "2 Co(acac)3(g) + 11 Si2Cl6(g) → Co2Si(s) + 21 SiCl2(g) + 9 C2H2(g) + 12 CO(g) + 24 HCl(g)", "electronic energy, and free energy at 200, 300 and 400 °C with each gas at 1 bar, in eV": {"rev-vdW-DF2": [88.12, 42.34, 33.99, 25.68], "r²SCAN+rVV10": [100.33, 54.55, 46.2, 37.89], "optB88-vdW": [88.28, 42.5, 34.14, 25.83], "RPBE": [76.35, 30.57, 22.22, 13.91]}, "agreement": "The functionals agree on the sign at 300 °C, where they differ by up to 23.98 eV, or 70% of its mean size.", "by_other_methods": {"about": "Enthalpy at 298 K, partly from measurement. The gases and the solid's free atoms are in each method, in Gaussians, with rev-vdW-DF2's vibrations. The atoms condense by their elements' measured enthalpies of sublimation (CRC Handbook, 2000), and a compound forms from its elements in rev-vdW-DF2. It has no spin–orbit coupling, whose lowering of a heavy atom would put deposition further downhill. No rate or simulation uses it. Against the tabulated enthalpies of 12 reductions of gaseous halides and oxides by H₂, the mean absolute error was 0.46 eV (20% of the mean size) in ωB97M-V, 0.55 (23%) in ωB97M(2) and 0.35 (15%) in CCSD(T). So ωB97M-V missed our pass mark (0.5 eV and 15%). On the 26 reactions by which the slabs' methods were checked, the mean absolute error was 0.72 eV (21% of the mean size) in ωB97M-V, 0.85 (25%) in ωB97M(2) and 0.32 (9.4%) in CCSD(T). On the 3 that burn ligands, the mean absolute error was 1.68 eV (2.7% of the mean size) in ωB97M-V, 1.68 (2.7%) in ωB97M(2) and 0.32 (2.1%) in CCSD(T) (on the 1 that gave a value). No scored case had Rh or Ir. The double hybrid ωB97M(2) can break down on Ni and Co complexes: it gives 4.0 eV for Ni(CO)4 → Ni + 4 CO, over twice CCSD(T)'s 1.9. No scored case had Co.", "enthalpy_at_25_°C_eV": {"ωB97M-V": 79.65, "ωB97M(2)": 81.81}}}, "doses": [{"dose": "Co(acac)3", "sum": "2 Co(acac)3(g) → 2 Co* + 6 CO(g) + 21 H2(g) + 12 C2* + 6 O*", "steps": [{"step": "Co(acac)3(g) → Co(acac)3*", "times": "2", "rev-vdW-DF2": [-1.95, 0.0, 3.6, 3.6, 3.6], "r²SCAN+rVV10": [-2.53, 0.0, 3.6, 3.6, 3.6], "optB88-vdW": [-2.01, 0.0, 3.6, 3.6, 3.6], "RPBE": [1.55, 1.55, -22.6, -19.7, -17.7]}, {"step": "Co(acac)3* → Co(acac)2* + acac*", "times": "2", "note": "Its top is the highest of several saddles.", "rev-vdW-DF2": [-2.16, 0.74, 6.7, 8.0, 9.0], "r²SCAN+rVV10": [-2.03, 0.64, 7.8, 8.9, 9.7], "optB88-vdW": [-2.11, 0.67, 7.5, 8.7, 9.6], "RPBE": [-1.95, 0.45, 9.8, 10.6, 11.2], "bonds_at_the_saddle": "Co–O 3.01 Å", "log10_prefactor": 14.6}, {"step": "Co(acac)2* → Co(acac)* + acac*", "times": "2", "rev-vdW-DF2": [-1.63, 0.94, 3.5, 5.3, 6.5], "r²SCAN+rVV10": [-1.48, 0.51, 8.1, 9.1, 9.7], "optB88-vdW": [-1.41, 0.9, 4.0, 5.6, 6.8], "RPBE": [-1.59, 0.23, 11.1, 11.5, 11.8], "bonds_at_the_saddle": "Co–O 2.28 Å", "log10_prefactor": 13.6}, {"step": "Co(acac)* → Co(CH3C(O)CC(CH3)O)* + H*", "times": "2", "note": "Its top is the highest of several saddles.", "rev-vdW-DF2": [-0.03, 0.65, 6.7, 7.8, 8.6], "r²SCAN+rVV10": [-0.09, 0.73, 5.8, 7.1, 8.0], "optB88-vdW": [0.02, 0.7, 6.1, 7.4, 8.2], "RPBE": [-0.14, 0.53, 8.0, 8.9, 9.6], "bonds_at_the_saddle": "C–H 1.11 Å", "log10_prefactor": 13.5}, {"step": "Co(CH3C(O)CC(CH3)O)* → Co* + CH3C(O)CC(CH3)O*", "times": "2", "rev-vdW-DF2": [-0.48, 0.37, 8.7, 9.4, 9.9], "r²SCAN+rVV10": [-0.53, 0.36, 8.7, 9.4, 9.9], "optB88-vdW": [-0.57, 0.3, 9.3, 9.9, 10.3], "RPBE": [-0.43, 0.15, 10.9, 11.2, 11.5], "bonds_at_the_saddle": "Co–C 2.70 Å", "log10_prefactor": 12.6}, {"step": "acac* → CH3C(O)CC(CH3)O* + H*", "times": "4", "rev-vdW-DF2": [0.21, 0.66, 8.1, 9.1, 9.8], "r²SCAN+rVV10": [0.15, 0.7, 7.6, 8.6, 9.4], "optB88-vdW": [0.2, 0.67, 7.9, 8.9, 9.7], "RPBE": [0.23, 0.73, 7.3, 8.4, 9.2], "bonds_at_the_saddle": "C–H 1.88 Å", "log10_prefactor": 14.8}, {"step": "CH3C(O)CC(CH3)O* → CH3CCC(CH3)O* + O*", "times": "6", "rev-vdW-DF2": [-0.99, 0.58, 7.4, 8.4, 9.2], "r²SCAN+rVV10": [-1.04, 0.54, 7.8, 8.8, 9.5], "optB88-vdW": [-1.01, 0.68, 6.2, 7.5, 8.4], "RPBE": [-1.11, 0.47, 8.6, 9.4, 10.0], "bonds_at_the_saddle": "C–O 1.72 Å", "log10_prefactor": 13.5}, {"step": "CH3CCC(CH3)O* → CH3CCCCH3* + O*", "times": "6", "rev-vdW-DF2": [-0.79, 0.74, 4.8, 6.1, 7.0], "r²SCAN+rVV10": [-0.84, 0.65, 5.8, 6.9, 7.6], "optB88-vdW": [-0.82, 0.85, 3.7, 5.2, 6.2], "RPBE": [-0.79, 1.11, 0.9, 2.8, 4.2], "bonds_at_the_saddle": "C–O 1.54 Å", "log10_prefactor": 12.6}, {"step": "CH3CCCCH3* → CH3CCCCH2* + H*", "times": "6", "rev-vdW-DF2": [0.08, 0.54, 7.4, 8.2, 8.7], "r²SCAN+rVV10": [-0.12, 0.38, 9.2, 9.6, 10.0], "optB88-vdW": [0.07, 0.65, 6.2, 7.2, 7.9], "RPBE": [0.29, 0.95, 3.1, 4.6, 5.7], "bonds_at_the_saddle": "C–H 1.56 Å", "log10_prefactor": 12.9}, {"step": "CH3CCCCH2* → CH2CCCCH2* + H*", "times": "6", "rev-vdW-DF2": [0.37, 0.73, 6.2, 7.3, 8.0], "r²SCAN+rVV10": [0.3, 0.74, 6.0, 7.2, 8.0], "optB88-vdW": [0.51, 0.88, 4.5, 5.9, 6.9], "RPBE": [0.69, 1.02, 3.0, 4.7, 5.9], "bonds_at_the_saddle": "C–H 1.72 Å", "log10_prefactor": 13.6}, {"step": "CH2CCCCH2* → CH2CCCCH* + H*", "times": "6", "rev-vdW-DF2": [0.18, 0.6, 7.4, 8.4, 9.0], "r²SCAN+rVV10": [0.01, 0.55, 8.0, 8.8, 9.4], "optB88-vdW": [0.26, 0.67, 6.7, 7.8, 8.6], "RPBE": [0.29, 0.75, 5.9, 7.1, 8.0], "bonds_at_the_saddle": "C–H 1.73 Å", "log10_prefactor": 13.7}, {"step": "CH2CCCCH* → CH2CCC* + CH*", "times": "6", "rev-vdW-DF2": [0.23, 1.3, 0.3, 2.6, 4.3], "r²SCAN+rVV10": [0.05, 1.39, -0.7, 1.8, 3.6], "optB88-vdW": [0.2, 1.17, 1.7, 3.8, 5.3], "RPBE": [0.09, 1.16, 1.7, 3.8, 5.3], "bonds_at_the_saddle": "C–C 2.39 Å", "log10_prefactor": 14.0}, {"step": "CH2CCC* → CH2C* + C2*", "times": "6", "rev-vdW-DF2": [0.79, 1.68, -3.9, -0.9, 1.3], "r²SCAN+rVV10": [0.79, 1.7, -4.2, -1.1, 1.1], "optB88-vdW": [0.6, 1.6, -3.0, -0.2, 1.9], "RPBE": [0.72, 1.64, -3.5, -0.6, 1.5], "bonds_at_the_saddle": "C–C 2.31 Å", "log10_prefactor": 13.9}, {"step": "CH2C* → CHC* + H*", "times": "6", "rev-vdW-DF2": [0.41, 1.16, 2.1, 4.0, 5.4], "r²SCAN+rVV10": [0.14, 0.96, 4.3, 5.8, 6.9], "optB88-vdW": [0.56, 1.36, 0.0, 2.3, 3.9], "RPBE": [0.53, 1.21, 1.6, 3.6, 5.1], "bonds_at_the_saddle": "C–H 1.55 Å", "log10_prefactor": 14.3}, {"step": "CHC* → C2* + H*", "times": "6", "rev-vdW-DF2": [0.43, 1.29, 0.8, 3.1, 4.6], "r²SCAN+rVV10": [0.31, 1.4, -0.4, 2.0, 3.7], "optB88-vdW": [0.41, 1.31, 0.6, 2.9, 4.5], "RPBE": [0.49, 1.3, 0.7, 2.9, 4.5], "bonds_at_the_saddle": "C–H 1.61 Å", "log10_prefactor": 14.4}, {"step": "CH* → C* + H*", "times": "6", "rev-vdW-DF2": [0.91, 1.78, -4.4, -1.2, 0.9], "r²SCAN+rVV10": [0.86, 1.88, -5.4, -2.1, 0.2], "optB88-vdW": [0.91, 1.8, -4.6, -1.4, 0.8], "RPBE": [0.96, 1.86, -5.2, -1.9, 0.4], "bonds_at_the_saddle": "C–H 1.75 Å", "log10_prefactor": 14.4}, {"step": "C* + O* → CO*", "times": "6", "rev-vdW-DF2": [0.12, 2.18, -9.8, -5.7, -2.9], "r²SCAN+rVV10": [0.36, 2.5, -13.1, -8.5, -5.3], "optB88-vdW": [0.15, 2.21, -10.1, -6.0, -3.1], "RPBE": [-0.16, 2.23, -10.2, -6.1, -3.2], "bonds_at_the_saddle": "C–O 1.78 Å", "log10_prefactor": 13.5}, {"step": "CO* → CO(g)", "times": "6", "rev-vdW-DF2": [1.72, 1.72, -1.8, 1.2, 3.3], "r²SCAN+rVV10": [1.85, 1.85, -3.2, 0.1, 2.4], "optB88-vdW": [1.71, 1.71, -1.7, 1.3, 3.4], "RPBE": [1.39, 1.39, 1.7, 4.1, 5.8], "log10_prefactor": 16.3}, {"step": "2 H* → H2*", "times": "21", "rev-vdW-DF2": [0.13, 0.34, 10.7, 11.4, 11.8], "r²SCAN+rVV10": [0.29, 0.49, 9.2, 10.1, 10.7], "optB88-vdW": [0.09, 0.34, 10.7, 11.4, 11.8], "RPBE": [0.07, 0.31, 11.1, 11.7, 12.1], "bonds_at_the_saddle": "H–H 1.38 Å", "log10_prefactor": 14.4}, {"step": "H2* → H2(g)", "times": "21", "rev-vdW-DF2": [0.39, 0.39, 11.3, 11.8, 12.2], "r²SCAN+rVV10": [0.52, 0.52, 9.9, 10.7, 11.2], "optB88-vdW": [0.36, 0.36, 11.6, 12.1, 12.4], "RPBE": [0.22, 0.22, 13.0, 13.1, 13.1], "log10_prefactor": 15.3}]}, {"dose": "Si2Cl6", "sum": "Co2Si(s) + 24 Co* + 11 Si2Cl6(g) + 3 C2* + 6 O* → 2 CoSi(s) + 24 CoCl* + 21 SiCl2(g) + 6 CO(g)", "steps": [{"step": "Si2Cl6(g) → Si2Cl6*", "times": "11", "rev-vdW-DF2": [-0.58, 0.0, 4.7, 4.7, 4.6], "r²SCAN+rVV10": [-0.68, 0.0, 4.7, 4.7, 4.6], "optB88-vdW": [-0.75, 0.0, 4.7, 4.7, 4.6], "RPBE": [0.61, 0.61, -6.4, -5.1, -4.1]}, {"step": "Si2Cl6* → 2 SiCl3*", "times": "11", "note": "Its top is the highest of several saddles.", "rev-vdW-DF2": [-1.6, 0.36, 8.3, 9.0, 9.4], "r²SCAN+rVV10": [-1.75, 0.44, 7.5, 8.3, 8.8], "optB88-vdW": [-1.42, 0.42, 7.7, 8.4, 9.0], "RPBE": [-1.22, 0.67, 5.0, 6.2, 7.1], "bonds_at_the_saddle": "Si–Si 2.40 Å", "log10_prefactor": 12.1}, {"step": "SiCl3* → SiCl2* + Cl*", "times": "22", "rev-vdW-DF2": [-0.01, 0.15, 10.9, 11.2, 11.4], "r²SCAN+rVV10": [-0.1, 0.13, 11.2, 11.4, 11.6], "optB88-vdW": [0.0, 0.17, 10.6, 11.0, 11.2], "RPBE": [0.01, 0.17, 10.6, 11.0, 11.2], "bonds_at_the_saddle": "Cl–Si 2.56 Å", "log10_prefactor": 12.5}, {"step": "SiCl2* → SiCl* + Cl*", "rev-vdW-DF2": [-0.48, 0.34, 9.2, 9.9, 10.3], "r²SCAN+rVV10": [-0.7, 0.31, 9.6, 10.1, 10.5], "optB88-vdW": [-0.32, 0.47, 7.9, 8.7, 9.3], "RPBE": [-0.48, 0.35, 9.2, 9.8, 10.2], "bonds_at_the_saddle": "Si–Cl 2.61 Å", "log10_prefactor": 12.8}, {"step": "SiCl2* → SiCl2(g)", "times": "21", "rev-vdW-DF2": [2.17, 2.17, -5.4, -1.6, 1.0], "r²SCAN+rVV10": [2.61, 2.61, -10.1, -5.4, -2.2], "optB88-vdW": [2.15, 2.15, -5.2, -1.4, 1.2], "RPBE": [1.51, 1.51, 1.6, 4.2, 6.0], "log10_prefactor": 17.5}, {"step": "SiCl* → Cl* + Si*", "rev-vdW-DF2": [0.43, 0.95, 2.8, 4.5, 5.8], "r²SCAN+rVV10": [0.47, 1.23, -0.3, 2.0, 3.6], "optB88-vdW": [0.31, 0.86, 3.8, 5.4, 6.5], "RPBE": [0.6, 1.21, 0.0, 2.2, 3.8], "bonds_at_the_saddle": "Si–Cl 2.77 Å", "log10_prefactor": 12.9}, {"step": "C2* → 2 C*", "times": "3", "rev-vdW-DF2": [0.64, 1.59, -3.5, -0.6, 1.4], "r²SCAN+rVV10": [0.49, 1.84, -6.2, -2.8, -0.5], "optB88-vdW": [0.66, 1.55, -3.1, -0.3, 1.7], "RPBE": [0.55, 1.69, -4.5, -1.5, 0.7], "bonds_at_the_saddle": "C–C 2.17 Å", "log10_prefactor": 13.3}, {"step": "Co* + Cl* → CoCl*", "times": "24", "rev-vdW-DF2": [0.51, 0.56, 6.9, 8.0, 8.7], "r²SCAN+rVV10": [0.54, 0.65, 6.0, 7.2, 8.0], "optB88-vdW": [0.54, 0.54, 7.1, 8.1, 8.8], "RPBE": [0.55, 0.55, 7.2, 8.2, 8.9], "bonds_at_the_saddle": "Co–Cl 2.80 Å", "log10_prefactor": 12.9}, {"step": "C* + O* → CO*", "times": "6", "values": "as above"}, {"step": "CO* → CO(g)", "times": "6", "values": "as above"}, {"step": "Co2Si(s) + Si* → 2 CoSi(s)", "reaction_energy_eV": {"rev-vdW-DF2": -1.03, "r²SCAN+rVV10": -0.91, "optB88-vdW": -0.87, "RPBE": -0.94}}]}, {"dose": "H2", "sum": "2 CoSi(s) + 24 CoCl* + 21 H2(g) + 9 C2* → 2 Co2Si(s) + 22 Co* + 9 C2H2(g) + 24 HCl(g)", "steps": [{"step": "H2(g) → H2*", "times": "21", "rev-vdW-DF2": [-0.39, 0.0, 5.8, 5.7, 5.7], "r²SCAN+rVV10": [-0.52, 0.0, 5.8, 5.7, 5.7], "optB88-vdW": [-0.36, 0.0, 5.8, 5.7, 5.7], "RPBE": [-0.22, 0.0, 5.7, 5.5, 5.3]}, {"step": "CoCl* → Co* + Cl*", "times": "24", "rev-vdW-DF2": [-0.51, 0.05, 11.8, 11.8, 11.9], "r²SCAN+rVV10": [-0.54, 0.11, 11.1, 11.3, 11.4], "optB88-vdW": [-0.54, 0.0, 12.3, 12.3, 12.3], "RPBE": [-0.55, 0.0, 12.5, 12.5, 12.4], "bonds_at_the_saddle": "Co–Cl 2.80 Å", "log10_prefactor": 12.3}, {"step": "2 CoSi(s) → Co2Si(s) + Si*", "reaction_energy_eV": {"rev-vdW-DF2": 1.03, "r²SCAN+rVV10": 0.91, "optB88-vdW": 0.87, "RPBE": 0.94}}, {"step": "H2* → 2 H*", "times": "21", "rev-vdW-DF2": [-0.13, 0.21, 12.0, 12.3, 12.5], "r²SCAN+rVV10": [-0.29, 0.2, 12.2, 12.5, 12.7], "optB88-vdW": [-0.09, 0.25, 11.7, 12.0, 12.3], "RPBE": [-0.07, 0.24, 11.8, 12.1, 12.3], "bonds_at_the_saddle": "H–H 1.38 Å", "log10_prefactor": 14.2}, {"step": "C2* + H* → CHC*", "times": "9", "rev-vdW-DF2": [-0.43, 0.86, 4.5, 6.0, 7.1], "r²SCAN+rVV10": [-0.31, 1.09, 2.0, 4.0, 5.4], "optB88-vdW": [-0.41, 0.9, 4.0, 5.7, 6.8], "RPBE": [-0.49, 0.81, 5.0, 6.4, 7.5], "bonds_at_the_saddle": "C–H 1.61 Å", "log10_prefactor": 13.6}, {"step": "CHC* + H* → C2H2*", "times": "9", "rev-vdW-DF2": [-1.01, 0.82, 4.9, 6.4, 7.4], "r²SCAN+rVV10": [-0.97, 0.94, 3.6, 5.3, 6.4], "optB88-vdW": [-1.03, 0.9, 4.0, 5.6, 6.7], "RPBE": [-1.07, 0.85, 4.6, 6.1, 7.1], "bonds_at_the_saddle": "C–H 1.60 Å", "log10_prefactor": 13.6}, {"step": "C2H2* → C2H2(g)", "times": "9", "rev-vdW-DF2": [2.65, 2.65, -10.1, -5.3, -2.0], "r²SCAN+rVV10": [3.03, 3.03, -14.1, -8.6, -4.8], "optB88-vdW": [2.56, 2.56, -9.1, -4.5, -1.3], "RPBE": [2.01, 2.01, -3.2, 0.3, 2.8], "log10_prefactor": 18.0}, {"step": "Cl* + H* → HCl*", "times": "24", "rev-vdW-DF2": [1.09, 1.17, 1.6, 3.7, 5.1], "r²SCAN+rVV10": [1.31, 1.41, -1.0, 1.5, 3.3], "optB88-vdW": [1.06, 1.15, 1.7, 3.8, 5.2], "RPBE": [0.92, 1.01, 3.2, 5.0, 6.3], "bonds_at_the_saddle": "Cl–H 1.47 Å", "log10_prefactor": 13.9}, {"step": "HCl* → HCl(g)", "times": "24", "rev-vdW-DF2": [0.28, 0.28, 11.7, 12.0, 12.2], "r²SCAN+rVV10": [0.34, 0.34, 10.9, 11.4, 11.7], "optB88-vdW": [0.31, 0.31, 11.3, 11.7, 12.0], "RPBE": [-0.08, 0.0, 13.0, 13.1, 13.1], "log10_prefactor": 14.4}, {"step": "Co* → Co(s)", "times": "2", "reaction_energy_eV": {"rev-vdW-DF2": 1.18, "r²SCAN+rVV10": 1.08, "optB88-vdW": 1.07, "RPBE": 1.26}}, {"step": "2 Co(s) + Si* → Co2Si(s)", "reaction_energy_eV": {"rev-vdW-DF2": -1.32, "r²SCAN+rVV10": -0.97, "optB88-vdW": -1.18, "RPBE": -1.12}}]}]}, "competing_reactions": {"fastest_steps_of_each_reactant_and_ligand": {"Co(acac)3*": [{"step": "Co(acac)3* → Co(acac)2* + acac*", "values": "as above"}, {"step": "Co(acac)3* → Co(CH3C(O)CC(CH3)O)(acac)2* + H*", "rev-vdW-DF2": [-1.05, 0.71, 6.9, 8.0, 8.8], "r²SCAN+rVV10": [-1.36, 0.66, 7.4, 8.4, 9.2], "optB88-vdW": [-1.01, 0.81, 5.8, 7.1, 8.0], "RPBE": [-0.85, 0.96, 4.2, 5.8, 6.9], "bonds_at_the_saddle": "C–H 1.66 Å", "log10_prefactor": 14.3}, {"step": "Co(acac)3* → Co(acac)3(g)", "rev-vdW-DF2": [1.95, 1.95, 2.0, 5.7, 8.2], "r²SCAN+rVV10": [2.53, 2.53, -4.2, 0.5, 3.8], "optB88-vdW": [2.01, 2.01, 1.4, 5.2, 7.8], "RPBE": [-1.55, 0.0, 13.0, 13.1, 13.1], "log10_prefactor": 22.8}], "Si2Cl6*": [{"step": "Si2Cl6* → Si2Cl6(g)", "rev-vdW-DF2": [0.58, 0.58, 11.5, 12.4, 12.9], "r²SCAN+rVV10": [0.68, 0.68, 10.5, 11.5, 12.2], "optB88-vdW": [0.75, 0.75, 9.7, 10.9, 11.7], "RPBE": [-0.61, 0.0, 13.0, 13.1, 13.1], "log10_prefactor": 17.5}, {"step": "Si2Cl6* → SiCl2SiCl3* + Cl*", "note": "Its top is the highest of several saddles.", "rev-vdW-DF2": [-1.22, 0.36, 8.4, 9.0, 9.5], "r²SCAN+rVV10": [-1.34, 0.43, 7.6, 8.4, 8.9], "optB88-vdW": [-1.11, 0.42, 7.8, 8.5, 9.1], "RPBE": [-0.83, 0.66, 5.2, 6.4, 7.2], "bonds_at_the_saddle": "Cl–Si 2.17 Å", "log10_prefactor": 12.2}, {"step": "Si2Cl6* → 2 SiCl3*", "values": "as above"}], "H2*": [{"step": "H2* → 2 H*", "values": "as above"}, {"step": "H2* → H2(g)", "values": "as above"}], "acac*": [{"step": "acac* → CH3C(O)CC(CH3)O* + H*", "values": "as above"}, {"step": "acac* → CH3C(CH)O* + CH3CO*", "rev-vdW-DF2": [-0.03, 0.61, 7.5, 8.6, 9.4], "r²SCAN+rVV10": [-0.15, 0.64, 7.2, 8.3, 9.1], "optB88-vdW": [-0.02, 0.61, 7.6, 8.6, 9.4], "RPBE": [-0.21, 0.52, 8.5, 9.4, 10.1], "bonds_at_the_saddle": "C–C 2.16 Å", "log10_prefactor": 14.0}, {"step": "acac* → CH3CCHC(CH3)O* + O*", "rev-vdW-DF2": [-1.22, 0.56, 7.6, 8.5, 9.2], "r²SCAN+rVV10": [-1.37, 0.56, 7.5, 8.5, 9.2], "optB88-vdW": [-1.24, 0.59, 7.2, 8.2, 8.9], "RPBE": [-1.21, 0.67, 6.4, 7.5, 8.4], "bonds_at_the_saddle": "C–O 1.78 Å", "log10_prefactor": 13.4}]}, "the_precursor_alone": {"about": "One dose and purge of the precursor on the clean face at 400 °C, in rev-vdW-DF2's simulation.", "gases_given_off_less_taken_up_per_nm2": {"H2(g)": 4.2, "Co(acac)3(g)": -0.63, "CH3CCH(g)": 0.18, "C2H2(g)": 0.028}, "left_on_each_nm2": {"Si*": 7.4, "Co*": 3.8, "O*": 3.8, "CH2CCC*": 0.91, "CH2CCCCH*": 0.75, "C2*": 0.74}, "one_of_its_routes": "Co(acac)3(g) → Co* + 3 CH2CCCCH* + 6 H2(g) + 6 O*", "steps": [{"step": "Co(acac)3(g) → Co(acac)3*", "values": "as above"}, {"step": "Co(acac)3* → Co(acac)2* + acac*", "values": "as above"}, {"step": "Co(acac)2* → Co(acac)* + acac*", "values": "as above"}, {"step": "Co(acac)* → Co(CH3C(O)CC(CH3)O)* + H*", "values": "as above"}, {"step": "Co(CH3C(O)CC(CH3)O)* → Co* + CH3C(O)CC(CH3)O*", "values": "as above"}, {"step": "acac* → CH3C(O)CC(CH3)O* + H*", "times": "2", "values": "as above"}, {"step": "CH3C(O)CC(CH3)O* → CH3CCC(CH3)O* + O*", "times": "3", "values": "as above"}, {"step": "CH3CCC(CH3)O* → CH3CCCCH3* + O*", "times": "3", "values": "as above"}, {"step": "CH3CCCCH3* → CH3CCCCH2* + H*", "times": "3", "values": "as above"}, {"step": "CH3CCCCH2* → CH2CCCCH2* + H*", "times": "3", "values": "as above"}, {"step": "CH2CCCCH2* → CH2CCCCH* + H*", "times": "3", "values": "as above"}, {"step": "2 H* → H2*", "times": "6", "values": "as above"}, {"step": "H2* → H2(g)", "times": "6", "values": "as above"}]}, "by_thermodynamics": {"about": "Each reactant's most favourable overall reaction by itself or with the film, whatever its rate, among the calculated solids and this network's gases, by rev-vdW-DF2's free energy at 300 °C.", "Co(acac)3": {"reaction": "19 CoSi2(s) + Co(acac)3(g) → 20 CoSi(s) + 3 SiO2(s) + 15 SiC(s) + 21/2 H2(g)", "electronic energy, and free energy at 200, 300 and 400 °C with each gas at 1 bar, in eV": {"rev-vdW-DF2": [-18.34, -24.27, -25.04, -25.79], "r²SCAN+rVV10": [-18.77, -24.7, -25.47, -26.23], "optB88-vdW": [-19.28, -25.2, -25.98, -26.73], "RPBE": [-12.82, -18.75, -19.52, -20.28]}, "agreement": "The functionals agree on the sign at 300 °C, where they differ by up to 6.46 eV, or 27% of its mean size."}, "Si2Cl6": {"reaction": "Si2Cl6(g) → 1/2 Si(s) + 3/2 SiCl4(g)", "electronic energy, and free energy at 200, 300 and 400 °C with each gas at 1 bar, in eV": {"rev-vdW-DF2": [-0.11, -0.37, -0.41, -0.46], "r²SCAN+rVV10": [-0.16, -0.42, -0.46, -0.51], "optB88-vdW": [-0.07, -0.33, -0.38, -0.42], "RPBE": [-0.11, -0.38, -0.42, -0.47]}, "agreement": "The functionals agree on the sign at 300 °C, where they differ by up to 0.08 eV, or 19% of its mean size."}, "H2": "none"}, "decomposition_in_the_gas": {"method": "Single points in Gaussian bases in our DFT code, on PBE0-D3(BJ) structures, for the single steps that a search with the learned potential OrbMol-v2 found likeliest. Saddles have transition-state theory's rates, and bonds that break without one a ceiling, from rejoining at every collision. The rates are for 10 Pa of the vapour in 100 Pa of N2, and are forward ones alone, so less is lost where the products rejoin. Surfaces, chains and routes of several steps aren't counted, and can be far faster. Against 5 measured rates of silanes' and aluminium alkyls' eliminations at high pressure, the rates were off by a mean factor of 18.1 in ωB97M-V, 19.8 in PBE0-D3(BJ) and 86.0 in r²SCAN-D4. As free-energy barriers, in ωB97M-V, 8 differences between them of over 0.2 eV (0.68 on average) were 29% off, and 100% had the right sign. So ωB97M-V missed our pass mark (tenfold, with differences under 50% off and 85% right in sign). No transition metal's rate was checked, nor the slowing at low pressure. These rates aren't in the simulation.", "Co(acac)3": {"fastest_at_400_°C": "Co(acac)3 → Co(acac)2 + acac", "doubts": ["Some of these results are doubtful; see the notes after them."], "log10 of a ceiling on the calculated channels' forward rate per second at 200, 300 and 400 °C": {"ωB97M-V": [3.7, 6.5, 6.8], "PBE0-D3(BJ)": [6.1, 6.8, 6.8], "r²SCAN-D4": [-4.1, 0.7, 4.1], "ωB97M(2)": [-4.9, 0.1, 3.5]}, "notes_on_the_results": {"doubts": ["The fastest channel, Co(acac)3 → Co(acac)2 + acac, needs a change of spin, so its real rate may be lower by many powers of ten."]}}, "Si2Cl6": {"fastest_at_400_°C": "Si2Cl6 → SiCl4 + SiCl2", "log10 of the calculated channels' forward rate per second at 200, 300 and 400 °C": {"ωB97M-V": [-7.2, -3.5, -1.0], "PBE0-D3(BJ)": [-7.7, -3.9, -1.3], "r²SCAN-D4": [-7.7, -4.0, -1.3], "ωB97M(2)": [-8.3, -4.4, -1.7], "CCSD(T)": [-8.8, -4.8, -2.1]}}, "H2": {"fastest_at_400_°C": "H2 → 2 H", "log10 of a ceiling on the calculated channels' forward rate per second at 200, 300 and 400 °C": {"ωB97M-V": [-39.8, -31.6, -25.8], "PBE0-D3(BJ)": [-38.0, -30.1, -24.5], "r²SCAN-D4": [-39.4, -31.3, -25.6], "ωB97M(2)": [-39.8, -31.6, -25.8], "CCSD(T)": [-40.2, -31.9, -26.1]}}}}, "simulated_growth": {"about": "Simulated every 25 °C. Growth is the metal's atoms a nm² in the last cycle, and counts from 0.15. It's unlimited, as in chemical vapour deposition, if it's over 30 or if a dose of the precursor by itself still deposits over a quarter as much after 200 to 1,900 s of it, on the shared steps, which lack any traps or routes that this cycle's add. That deposit may then still be changing, by tenfold or more. What one reactant deposits otherwise is named at about that share, and etching is a net loss of the metal. Such rates assume an endless supply of gas. Self-limited growth needn't be saturated, since the cycle may clear the residues that stop a reactant by itself. A window is where growth is self-limited, the metal's share of the deposit is within 9 at.% of the film's, the precursor doesn't go on depositing with its residues, and no foreign solid is named. One is named only if it's favoured at the end of every dose (in unlimited growth, of the precursor's), among the elements and the incomplete set of compounds, nearly all binary, that were calculated. The face also has to hold over one atom a nm² of each of its foreign elements, even if only in whole ligands, so a solid may be favoured within a window too. Of several, the one that gains most for each of its atoms is named, though another may be more stable. All four functionals put every checked deposition from a halide, a carbonyl or RuO4 too far uphill, by about half of its enthalpy's mean size, so a lack of growth, or etching, may be false even where they agree.", "doubt": "The precursor's carbon has no sink in the model's main runs, so any that stays shuts the face, and limits the growth by assumption. A lack of deposition by the precursor alone, or a window's upper end, is therefore no sign that it's stable. In the other limit, if its carbon can also become graphite with no barrier, which may be too easy, the precursor alone still stops up to 650 °C in rev-vdW-DF2. Other residues, or fragments that don't reach bare C, can still shut the face, so that is no sign of stability either. Near or below the simulated amounts of O*, DFT's layers rebuild the face or react, so their saturation is unsure, and a real face may go on reacting.", "rev-vdW-DF2": {"outcomes": {"50 to 475 °C": "no growth of CoSi2, with solid SiO2 favoured", "500 to 550 °C": "no growth of CoSi2, with solid SiO2 favoured; a dose converts or removes nearly all of the main solid within reach, so the amounts may depend on that assumed depth", "575 °C": "no growth of CoSi2; a dose converts or removes nearly all of the main solid within reach, so the amounts may depend on that assumed depth", "600 to 650 °C": "self-limited growth, off the film's composition; a dose converts or removes nearly all of the main solid within reach, so the amounts may depend on that assumed depth"}, "°C": [100, 150, 200, 250, 300, 350, 400], "Co in a cycle": [0, 0, 0, 0.0055, 0, 0, 0], "Si in a cycle": [0, 0, 0.0052, 0.011, 0.0096, 0, 0], "Co from the precursor alone, with no sink for its carbon": [0, 0, 0, 0, 0, 0, 0], "Co from the precursor alone, if its residues can form solids, and its carbon graphite, with no barrier": [0, 0, 0, 0, 0, 0.021, 0], "still_changing_in_the_last_cycle": "275 and 325 °C", "C left in broken ligands by its first dose": [13, 13, 12, 9.8, 9.7, 9.4, 8.9], "at_400_°C_where_the_cycles_give_no_growth": {"left_on_each_nm2": {"Si*": 15, "O*": 9.9, "Co*": 2.5}, "most_limiting_step": "2 OH* → H2O* + O*, in the dose and purge of H2. Its barrier on the bare face is 0.34 eV. Made ten times faster both ways, it raises the growth a few cycles later from 0.0016 to 0.0066, the most of 49 tried that pile up no residue. Over the last 20 of 200 more cycles the mean growth is 0.011 with that haste, and 0.0016 without."}}, "r²SCAN+rVV10": {"outcomes": {"50 to 625 °C": "no growth of CoSi2, with solid SiO2 favoured", "650 °C": "no growth of CoSi2, with solid SiO2 favoured; a dose converts or removes nearly all of the main solid within reach, so the amounts may depend on that assumed depth"}, "°C": [100, 150, 200, 250, 300, 350, 400], "Co in a cycle": [0, 0, 0, 0, 0.0062, 0, 0], "Si in a cycle": [0, 0, 0, 0.008, 0.012, 0, 0], "Co from the precursor alone, with no sink for its carbon": [0, 0, 0, 0, 0, 0, 0], "Co from the precursor alone, if its residues can form solids, and its carbon graphite, with no barrier": [0, 0, 0, 0, 0, 0.006, 0], "still_changing_in_the_last_cycle": "300 to 325 °C", "C left in broken ligands by its first dose": [12, 11, 10, 9.9, 9.8, 9.6, 9.2], "at_400_°C_where_the_cycles_give_no_growth": {"left_on_each_nm2": {"Si*": 15, "O*": 9.9, "Co*": 2.6}, "most_limiting_step": "None was confirmed. Making Si2Cl6* → SiCl2SiCl3* + Cl* ten times faster both ways raises the growth a few cycles later from 0.0018 to 0.0037, the most of 46 tried that pile up no residue, but that gain fades. Over the last 20 of 200 more cycles the mean growth is 0.0011 with that haste, and 0.0011 without. No other step was followed so long."}}, "optB88-vdW": {"outcomes": {"50 to 75 °C": "no growth of CoSi2, with solid C favoured", "100 to 175 °C": "no growth of CoSi2, with solid SiO2 favoured", "200 °C": "no growth of CoSi2, with solid C favoured", "225 to 400 °C": "no growth of CoSi2, with solid SiO2 favoured", "425 to 575 °C": "no growth of CoSi2, with solid SiO2 favoured; a dose converts or removes nearly all of the main solid within reach, so the amounts may depend on that assumed depth", "600 °C": "self-limited growth, off the film's composition, with solid SiO2 favoured", "625 to 650 °C": "self-limited growth, off the film's composition"}, "°C": [100, 150, 200, 250, 300, 350, 400], "Co in a cycle": [0, 0, 0, 0, 0, 0, 0], "Si in a cycle": [0, 0, 0.0069, 0, 0.0076, 0, 0], "Co from the precursor alone, with no sink for its carbon": [0, 0, 0, 0, 0, 0, 0], "Co from the precursor alone, if its residues can form solids, and its carbon graphite, with no barrier": [0, 0, 0, 0, 0.0082, 0, 0], "still_changing_in_the_last_cycle": "300 °C", "C left in broken ligands by its first dose": [13, 12, 9.7, 9.4, 9.0, 8.8, 8.6], "at_400_°C_where_the_cycles_give_no_growth": {"left_on_each_nm2": {"Si*": 14, "O*": 9.9, "Co*": 2.5}, "most_limiting_step": "Si2Cl6* → SiCl2SiCl3* + Cl*, in the dose and purge of Si2Cl6. Its barrier on the bare face is 0.42 eV. Made ten times faster both ways, it raises the growth a few cycles later from 0.00038 to 0.0052, the most of 40 tried that pile up no residue. Over the last 20 of 200 more cycles the mean growth is 0.0016 with that haste, and 0.00015 without."}}, "RPBE": {"outcomes": {"50 to 650 °C": "no growth of CoSi2"}, "°C": [100, 150, 200, 250, 300, 350, 400], "Co in a cycle": [0, 0, 0, 0, 0, 0, 0], "Si in a cycle": [0, 0, 0, 0, 0, 0, 0], "Co from the precursor alone, with no sink for its carbon": [0, 0, 0, 0, 0, 0, "etches all within reach"], "Co from the precursor alone, if its residues can form solids, and its carbon graphite, with no barrier": [0, 0, 0, 0, 0, 0, 0], "where_the_film_loses_almost_only_Si,_which_can't_last": "450 to 650 °C", "C left in broken ligands by its first dose": [0, 0, 0, 0, 0, 0, 0], "at_400_°C_where_the_cycles_give_no_growth": {"left_on_each_nm2": {"Si*": 10, "Co*": 4.6}}}, "rev-vdW-DF2, if every adsorbate crowds every other": {"50 to 100 °C": "no growth of CoSi2, with solid C favoured", "125 to 500 °C": "no growth of CoSi2, with solid SiO2 favoured", "525 to 650 °C": "no growth of CoSi2"}, "rev-vdW-DF2, if a metal atom can join or leave the film with one halogen, as at a kink": {"50 to 475 °C": "no growth of CoSi2, with solid SiO2 favoured", "500 to 550 °C": "no growth of CoSi2, with solid SiO2 favoured; a dose converts or removes nearly all of the main solid within reach, so the amounts may depend on that assumed depth", "575 °C": "no growth of CoSi2; a dose converts or removes nearly all of the main solid within reach, so the amounts may depend on that assumed depth", "600 to 650 °C": "self-limited growth, off the film's composition; a dose converts or removes nearly all of the main solid within reach, so the amounts may depend on that assumed depth"}}, "one_simulated_cycle": {"about": "Cycle 100 of rev-vdW-DF2's simulation at 600 °C, on each nm². Only the largest amounts are given.", "doses": [{"dose": "Co(acac)3", "gases_given_off_less_taken_up": {"H2(g)": 1.6, "CO(g)": 0.28, "Co(acac)3(g)": -0.15, "CH3CCH(g)": 0.029}, "left_after_its_purge": {"Co*": 5.0, "O*": 3.6, "C2*": 0.97}, "change_in_solids": {"CoSi(s)": -0.12, "Co2Si(s)": 0.12, "Co(s)": 0.033}}, {"dose": "Si2Cl6", "gases_given_off_less_taken_up": {"SiCl2(g)": 4.7, "Si2Cl6(g)": -2.4, "CO(g)": 0.6}, "left_after_its_purge": {"Co*": 5.0, "CoCl*": 4.9, "O*": 3.0, "C2*": 0.67}, "change_in_solids": {"CoSi(s)": 5.0, "Co2Si(s)": -4.9, "Co(s)": -0.069}}, {"dose": "H2", "gases_given_off_less_taken_up": {"HCl(g)": 5.0, "H2(g)": -3.3, "C2H2(g)": 0.57, "C2H4(g)": 0.087, "H2O(g)": 0.029, "CO(g)": 0.021, "CH4(g)": 0.0052}, "left_after_its_purge": {"Co*": 5.0, "O*": 2.9}, "change_in_solids": {"Co2Si(s)": 4.9, "CoSi(s)": -4.9, "Co(s)": 0.036}}]}, "simulated_window_up_to_400_°C": {"rev-vdW-DF2": "none", "r²SCAN+rVV10": "none", "optB88-vdW": "none", "RPBE": "none", "agreement": "No functional has one.", "rev-vdW-DF2, if every adsorbate crowds every other": "none", "rev-vdW-DF2, if a metal atom can join or leave the film with one halogen, as at a kink": "none"}}